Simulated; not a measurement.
{"formula": "La12Fe5C15", "space_group": "P-62m", "property": "Bader charges", "method": {"name": "r²SCAN, with Bader's analysis of the density", "program": "our DFT code", "known_error": "In our tests on over 100 crystals, our DFT code's and VASP's mean charges of an element differed by 0.01 e in the median, and by about 0.3 e at most, in perchlorates, where our DFT code's match a calculation with all the electrons."}, "notes": ["Sites are numbered by element in the order of the structure's list, and are given only where an element's atoms differ by 0.05 e or more.", "A Bader charge is not an oxidation state: in a salt it's usually smaller, and in an alloy it also counts how the atoms share the space.", "Our own script averages the atoms' charges, and gives any maximum of the density on a bond between two like atoms of a non-metal or metalloid to those atoms.", "Electrons between the atoms, as in an electride, count as an atom's unless the density has a maximum there.", "The remaining notes are on the crystal's structure and ground state.", "r²SCAN puts the magnetic metals Cr, Fe and Co too low in energy beside many of their compounds, so one that has been made can seem unstable, most of all where that element is among its competing phases.", "r²SCAN can give a metal moments that are too large, or that the real one lacks, and can choose the wrong order."], "caution": "The crystal's structure or ground state is in some doubt; see the notes after the results.", "structure": {"cell": {"a": 10.88, "c": 5.481}, "sites": [["La", "3f", 0.2121, 0, 0], ["La", "3f", 0.5772, 0, 0], ["La", "6k", 0.1857, 0.4582, 0.5], ["Fe", "2c", "1/3", "2/3", 0], ["Fe", "3g", 0.8475, 0, 0.5], ["C", "3g", 0.1901, 0, 0.5], ["C", "3g", 0.5609, 0, 0.5], ["C", "3g", 0.6837, 0, 0.5], ["C", "6j", 0.193, 0.4848, 0]], "relaxed_in": "r²SCAN", "starting_structure": "a guess, made by putting other elements into a known structure and scaling its cell"}, "values": {"mean_charges_e": {"La": 1.55, "Fe": 0.39, "C": -1.37}, "charges_of_unlike_sites_e": {"La1": 1.49, "La2": 1.67, "La3": 1.52, "C1": -1.6, "C2": -1.0, "C3": -1.07, "C4": -1.59}, "mean_basin_volumes_Å3": {"La": 21.9, "Fe": 14.9, "C": 15.0}}, "ground_state": {"method": "r²SCAN", "program": "our DFT code", "energy_above_hull_meV_per_atom": 6, "magnetic_order": "antiferromagnetic", "kind_of_order_is_decided_in_this_method": false}, "notes_on_the_results": {"notes": ["The remaining notes are on the crystal's structure and ground state.", "The magnetic order is undecided, since the lowest states are too close to rank with confidence.", "A non-collinear magnetic order, of which none was calculated, is likely to be lower.", "In its magnetic order, a distortion shifts atoms by up to 0.02 Å, which is averaged out in the structure that is given."]}, "run_times": {"this_property": ["Our DFT code, r²SCAN single point with Bader charges (64 atoms, 162 k-points, spin-polarised): 2.3 h on 16 vCPUs (Intel Xeon)."]}}